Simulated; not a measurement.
{"material": "Fm-3m YSe(100) on Pmmn Cu₃Sn(001)", "family": "joints between two conductors", "design": {"substrate": "Cu3Sn", "film": "YSe", "fit": 1}, "method": "One abrupt interface between two stoichiometric slabs in vacuum, at 0 K, with the film strained to the substrate. Indices are on the axes of each space group's standard setting. Each crystal was relaxed beforehand in r²SCAN+rVV10 in VASP. The learned potential PET-MAD ranked its faces and endings, and with D3 chose the arrangement, and but for magnetic metals and some other magnets set the film's thinning and inner displacements and each slab's far face, which DFT holds as they are. r²SCAN+rVV10 in our DFT code (PAW, 480 eV, dipole correction) relaxed up to 6 Å on each side of the interface, and the same atoms of each slab alone, for up to three pairs of endings. The values are those of the pair with the highest work of separation less the cost of its two cuts, which is the potential's less what the bare slabs gain in DFT.", "check_against_measurements": {"summary": "The works were compared with published values for 30 pairs. The 6 pairs of solid elements, whose values rest on estimated surface energies, were 0.27 J/m² off (root mean square), but the 24 of a metal on a carbide, nitride or boride, mostly measured as liquid drops and then raised by 28% (the median by which the solid metals' calculated surface energies exceed their liquids' measured surface tensions), were 1.3 J/m² too high on average, and their differences hardly beat predicting none (1.15 against 1.26 J/m²). The work functions of 41 faces, nearly all of elements, were 0.31 eV off, and 0.11 eV too low on average. Works between other compounds, and the distance, are unchecked. About a fifth of the library was added after this comparison: most of its magnets, ordered alloys and semimetals, every crystal of over 24 atoms, and those with Pr, Nd or a noble gas.", "properties": {"work of separation": {"bar": "missed, with an error in a change of 1.18 J/m², against a bar of 0.45 and 1.44 for predicting no change", "least_change_taken_as_resolved": "1.45 J/m²"}, "contact potential": {"bar": "missed, with an error in a change of 0.41 eV, against a bar of 0.30 and 0.82 for predicting no change", "least_change_taken_as_resolved": "0.45 eV"}}}, "warnings": ["Nothing tests how far the two crystals would react in time, or whether this interface could be grown. Other faces, endings or oxygen contents can give very different values."], "substrate": {"formula": "Cu3Sn", "space_group": "Pmmn", "lattice_lengths_A": [4.282, 5.459, 4.757], "face": "(001)", "cells_in_the_ending": 1, "outer_planes_before_relaxing": "CuSn, Cu₂ at 0.9 Å, Cu₂ at 2.4 Å", "on_the_relaxed_bare_face": "each element's outermost atom lies at a depth of 0.0 Å for Sn and 0.4 Å for Cu", "bare_work_function_eV": 4.64}, "film": {"formula": "YSe", "space_group": "Fm-3m", "lattice_lengths_A": [5.742, 5.742, 5.742], "face": "(100)", "cells_in_the_ending": 1, "outer_planes_before_relaxing": "YSe, YSe at 2.9 Å", "on_the_relaxed_bare_face": "each element's outermost atom lies at a depth of 0.0 Å for Se and 0.6 Å for Y", "note": "The lattice lengths are the unstrained crystal's, and the bare levels the strained film's.", "bare_work_function_eV": 2.87}, "fit": "6 cells of YSe(100) on 4 of Cu₃Sn(001), with [001] along [010], in 93.5 Å² and 156 atoms; the film is strained by −0.6% and −4.9% in the plane and +0.6% along its normal", "values": {"work_of_separation_J_per_m2": 1.42, "shortest_distance_across_A": 2.92, "contact_potential_eV": -1.77}, "standard_errors": {}, "definitions": {"work_of_separation_J_per_m2": "The energy to part the interface into two relaxed slabs, with the film still strained.", "shortest_distance_across_A": "The shortest distance between an atom of the substrate and one of the film.", "contact_potential_eV": "The film's work function less the substrate's, on the bare faces that join."}, "search": ["the learned potential PET-MAD, with D3's dispersion, relaxed 32 placings, and has a work of separation of 1.56 J/m² for this one", "Cu₃Sn ends, before relaxing and in one cell of its face, in CuSn, Cu₂ at 0.9 Å, Cu₂ at 2.4 Å", "YSe ends, before relaxing and in one cell of its face, in YSe, YSe at 2.9 Å"], "other_endings": [], "bonding": "shortest distance across 2.92 Å (Y–Cu, the film's atom first); contacts within 1.17 times their covalent radii and 0.7 Å of both atoms' shortest: Y–Cu 10.7 per nm² at 2.92–3.58 Å, Y–Sn 6.4 per nm² at 3.05–3.12 Å", "structure": {"cell_A": [[0.0, 5.459, 0.0], [-17.128, 0.0, 0.0], [0.0, 0.0, 40.96]], "symbols": "Sn Cu Cu Cu Cu Cu Cu Sn Sn Cu Cu Cu Cu Cu Cu Sn Sn Cu Cu Cu Cu Cu Cu Sn Sn Cu Cu Cu Cu Cu Cu Sn Sn Cu Cu Cu Cu Cu Cu Sn Sn Cu Cu Cu Cu Cu Cu Sn Sn Cu Cu Cu Cu Cu Cu Sn Sn Cu Cu Cu Cu Cu Cu Sn Sn Cu Cu Cu Cu Cu Cu Sn Sn Cu Cu Cu Cu Cu Cu Sn Sn Cu Cu Cu Cu Cu Cu Sn Sn Cu Cu Cu Cu Cu Cu Sn Y Se Y Se Y Se Y Se Y Se Y Se Y Se Y Se Y Se Y Se Y Se Y Se Y Se Y Se Y Se Y Se Y Se Y Se Y Se Y Se Y Se Y Se Y Se Y Se Y Se Y Se Y Se Y Se Y Se Y Se", "substrate_atoms": 96, "positions_from_the_learned_potential_A": [[-10.71, 0.0, 6.69], [-10.7, 2.73, 7.09], [-12.85, 4.07, 7.62], [-12.84, 1.39, 7.61], [-10.7, 4.15, 9.14], [-10.7, 1.31, 9.14], [-12.85, 0.0, 9.76], [-12.84, 2.73, 9.99], [-10.7, 0.0, 11.5], [-10.7, 2.73, 11.68], [-12.85, 4.08, 12.37], [-12.85, 1.38, 12.37], [-10.7, 4.11, 13.86], [-10.7, 1.35, 13.86], [-12.85, 5.46, 14.52], [-12.85, 2.73, 14.72], [-10.74, 0.01, 16.24], [-10.7, 2.75, 16.47], [-12.85, 4.03, 17.13], [-12.85, 1.43, 17.1], [-10.74, 4.2, 18.69], [-10.73, 1.3, 18.6], [-12.85, 5.45, 19.27], [-12.85, 2.68, 19.49], [-6.42, 0.0, 6.69], [-6.42, 2.73, 7.09], [-8.56, 4.07, 7.62], [-8.56, 1.39, 7.61], [-6.42, 4.15, 9.14], [-6.42, 1.31, 9.14], [-8.57, 0.0, 9.76], [-8.56, 2.73, 9.99], [-6.42, 0.0, 11.5], [-6.42, 2.73, 11.68], [-8.56, 4.08, 12.37], [-8.56, 1.38, 12.37], [-6.42, 4.11, 13.86], [-6.42, 1.35, 13.86], [-8.56, 0.0, 14.57], [-8.56, 2.73, 14.66], [-6.38, 5.46, 16.24], [-6.42, 2.72, 16.46], [-8.57, 4.09, 16.95], [-8.56, 1.38, 16.95], [-6.4, 4.17, 18.6], [-6.4, 1.27, 18.67], [-8.57, 0.01, 19.09], [-8.56, 2.74, 19.23], [-2.14, 0.0, 6.69], [-2.14, 2.73, 7.09], [-4.28, 4.07, 7.62], [-4.28, 1.39, 7.61], [-2.14, 4.15, 9.14], [-2.14, 1.31, 9.14], [-4.28, 0.0, 9.76], [-4.28, 2.73, 9.99], [-2.14, 0.0, 11.5], [-2.14, 2.73, 11.68], [-4.28, 4.08, 12.37], [-4.28, 1.38, 12.37], [-2.14, 4.11, 13.86], [-2.14, 1.35, 13.86], [-4.28, 0.0, 14.52], [-4.28, 2.73, 14.72], [-2.18, 5.46, 16.24], [-2.14, 2.72, 16.47], [-4.28, 4.04, 17.11], [-4.28, 1.43, 17.13], [-2.17, 4.17, 18.61], [-2.17, 1.26, 18.69], [-4.29, 0.02, 19.27], [-4.29, 2.78, 19.49], [-14.99, 0.0, 6.69], [-14.99, 2.73, 7.09], [-0.0, 4.07, 7.62], [-17.13, 1.39, 7.61], [-14.99, 4.15, 9.14], [-14.99, 1.31, 9.14], [-0.0, 0.0, 9.76], [-17.13, 2.73, 9.99], [-14.99, 0.0, 11.5], [-14.99, 2.73, 11.68], [0.0, 4.08, 12.37], [0.0, 1.38, 12.37], [-14.99, 4.11, 13.86], [-14.99, 1.35, 13.86], [-0.0, 0.0, 14.56], [-17.13, 2.73, 14.66], [-14.94, 0.01, 16.24], [-14.99, 2.75, 16.47], [-17.12, 4.1, 16.96], [-0.01, 1.37, 16.95], [-14.96, 4.2, 18.69], [-14.97, 1.29, 18.59], [-0.0, 0.0, 19.1], [-0.0, 2.73, 19.23], [-1.42, 4.13, 33.79], [-1.42, 1.4, 34.27], [-1.42, 1.39, 31.26], [-1.42, 4.12, 31.05], [-1.42, 4.12, 28.26], [-1.42, 1.39, 28.26], [-1.41, 1.39, 25.41], [-1.42, 4.13, 25.31], [-1.51, 4.19, 21.46], [-1.38, 1.43, 22.52], [-7.13, 4.13, 33.79], [-7.13, 1.4, 34.27], [-7.13, 1.39, 31.26], [-7.13, 4.12, 31.05], [-7.13, 4.12, 28.26], [-7.13, 1.39, 28.26], [-7.14, 1.4, 25.41], [-7.13, 4.13, 25.31], [-7.03, 4.18, 21.46], [-7.17, 1.43, 22.52], [-4.28, 1.4, 33.79], [-4.28, 4.13, 34.27], [-4.27, 4.12, 31.26], [-4.28, 1.39, 31.05], [-4.27, 1.39, 28.26], [-4.27, 4.12, 28.26], [-4.28, 4.14, 25.48], [-4.27, 1.42, 25.28], [-4.27, 1.41, 22.19], [-4.27, 4.16, 22.66], [-12.84, 4.13, 33.79], [-12.84, 1.4, 34.27], [-12.84, 1.39, 31.26], [-12.84, 4.12, 31.05], [-12.84, 4.12, 28.26], [-12.84, 1.39, 28.26], [-12.84, 1.37, 25.48], [-12.84, 4.1, 25.28], [-12.84, 4.1, 22.16], [-12.84, 1.35, 22.67], [-9.99, 1.4, 33.79], [-9.99, 4.13, 34.27], [-9.98, 4.12, 31.26], [-9.98, 1.39, 31.05], [-9.98, 1.39, 28.26], [-9.98, 4.12, 28.26], [-9.98, 4.11, 25.41], [-9.98, 1.38, 25.31], [-10.09, 1.32, 21.47], [-9.95, 4.08, 22.52], [-15.69, 1.4, 33.79], [-15.7, 4.13, 34.27], [-15.69, 4.12, 31.26], [-15.69, 1.39, 31.05], [-15.69, 1.39, 28.26], [-15.69, 4.12, 28.26], [-15.71, 4.11, 25.41], [-15.69, 1.38, 25.31], [-15.59, 1.33, 21.46], [-15.73, 4.08, 22.52]], "relaxed_positions_A": [[-10.71, 0.0, 6.69], [-10.7, 2.73, 7.09], [-12.85, 4.07, 7.62], [-12.84, 1.39, 7.61], [-10.7, 4.15, 9.14], [-10.7, 1.31, 9.14], [-12.85, 0.0, 9.76], [-12.84, 2.73, 9.99], [-10.7, 0.0, 11.5], [-10.7, 2.73, 11.68], [-12.85, 4.08, 12.37], [-12.85, 1.38, 12.37], [-10.7, 4.11, 13.86], [-10.7, 1.35, 13.86], [-12.85, 5.46, 14.5], [-12.85, 2.73, 14.77], [-10.76, 0.03, 16.28], [-10.7, 2.76, 16.55], [-12.85, 4.05, 17.2], [-12.85, 1.48, 17.2], [-10.72, 4.22, 18.71], [-10.75, 1.33, 18.69], [-12.85, 5.5, 19.31], [-12.85, 2.79, 19.62], [-6.42, 0.0, 6.69], [-6.42, 2.73, 7.09], [-8.56, 4.07, 7.62], [-8.56, 1.39, 7.61], [-6.42, 4.15, 9.14], [-6.42, 1.31, 9.14], [-8.57, 0.0, 9.76], [-8.56, 2.73, 9.99], [-6.42, 0.0, 11.5], [-6.42, 2.73, 11.68], [-8.56, 4.08, 12.37], [-8.56, 1.38, 12.37], [-6.42, 4.11, 13.86], [-6.42, 1.35, 13.86], [-8.56, 0.0, 14.56], [-8.56, 2.73, 14.72], [-6.37, 5.43, 16.27], [-6.43, 2.7, 16.54], [-8.57, 4.1, 17.03], [-8.56, 1.37, 17.03], [-6.38, 4.13, 18.69], [-6.41, 1.24, 18.7], [-8.56, 0.0, 19.17], [-8.56, 2.73, 19.3], [-2.14, 0.0, 6.69], [-2.14, 2.73, 7.09], [-4.28, 4.07, 7.62], [-4.28, 1.39, 7.61], [-2.14, 4.15, 9.14], [-2.14, 1.31, 9.14], [-4.28, 0.0, 9.76], [-4.28, 2.73, 9.99], [-2.14, 0.0, 11.5], [-2.14, 2.73, 11.68], [-4.28, 4.08, 12.37], [-4.28, 1.38, 12.37], [-2.14, 4.11, 13.86], [-2.14, 1.35, 13.86], [-4.28, 0.0, 14.49], [-4.28, 2.73, 14.77], [-2.19, 5.43, 16.27], [-2.14, 2.7, 16.55], [-4.28, 3.98, 17.2], [-4.28, 1.41, 17.2], [-2.19, 4.13, 18.69], [-2.16, 1.24, 18.71], [-4.28, -0.04, 19.31], [-4.28, 2.67, 19.63], [-14.99, 0.0, 6.69], [-14.99, 2.73, 7.09], [0.0, 4.07, 7.62], [-17.13, 1.39, 7.61], [-14.99, 4.15, 9.14], [-14.99, 1.31, 9.14], [-0.0, 0.0, 9.76], [-17.13, 2.73, 9.99], [-14.99, 0.0, 11.5], [-14.99, 2.73, 11.68], [0.0, 4.08, 12.37], [0.0, 1.38, 12.37], [-14.99, 4.11, 13.86], [-14.99, 1.35, 13.86], [-0.0, 0.0, 14.56], [-17.13, 2.73, 14.72], [-14.94, 0.03, 16.27], [-14.99, 2.76, 16.54], [-17.13, 4.1, 17.03], [-0.0, 1.37, 17.03], [-14.97, 4.22, 18.71], [-14.94, 1.33, 18.69], [-0.0, 0.0, 19.17], [-0.0, 2.73, 19.3], [-1.43, 4.12, 33.9], [-1.43, 1.39, 34.38], [-1.42, 1.39, 31.37], [-1.42, 4.12, 31.16], [-1.42, 4.12, 28.37], [-1.42, 1.39, 28.37], [-1.42, 1.4, 25.44], [-1.42, 4.14, 25.42], [-1.51, 4.19, 21.53], [-1.37, 1.44, 22.59], [-7.14, 4.12, 33.9], [-7.14, 1.39, 34.38], [-7.13, 1.39, 31.37], [-7.13, 4.12, 31.16], [-7.13, 4.12, 28.37], [-7.13, 1.39, 28.37], [-7.13, 1.4, 25.44], [-7.13, 4.13, 25.42], [-7.04, 4.19, 21.53], [-7.18, 1.43, 22.59], [-4.28, 1.39, 33.9], [-4.28, 4.12, 34.38], [-4.28, 4.12, 31.37], [-4.28, 1.39, 31.16], [-4.28, 1.39, 28.37], [-4.28, 4.12, 28.37], [-4.28, 4.18, 25.48], [-4.27, 1.44, 25.46], [-4.28, 1.52, 22.53], [-4.28, 4.27, 22.65], [-12.84, 4.12, 33.9], [-12.84, 1.39, 34.38], [-12.84, 1.39, 31.37], [-12.84, 4.12, 31.16], [-12.84, 4.12, 28.37], [-12.84, 1.39, 28.37], [-12.84, 1.34, 25.49], [-12.84, 4.07, 25.44], [-12.84, 3.98, 22.49], [-12.84, 1.24, 22.66], [-9.99, 1.39, 33.9], [-9.99, 4.12, 34.38], [-9.99, 4.12, 31.37], [-9.99, 1.39, 31.16], [-9.98, 1.39, 28.37], [-9.98, 4.12, 28.37], [-9.99, 4.11, 25.44], [-9.99, 1.37, 25.42], [-10.07, 1.31, 21.54], [-9.93, 4.06, 22.59], [-15.7, 1.39, 33.9], [-15.7, 4.12, 34.38], [-15.7, 4.12, 31.37], [-15.7, 1.39, 31.16], [-15.69, 1.39, 28.37], [-15.69, 4.12, 28.37], [-15.69, 4.11, 25.44], [-15.69, 1.37, 25.42], [-15.6, 1.31, 21.53], [-15.75, 4.07, 22.59]], "largest_force_eV_per_A": 0.066}, "run_times": ["structure search with the learned potential PET-MAD and D3 (156 atoms): 218 s on 16 vCPUs (Intel Xeon).", "r²SCAN+rVV10 relaxation of a slab in our DFT code, 3 runs (60 to 156 atoms): 154 to 1,166 s each on 16 vCPUs (AMD EPYC).", "r²SCAN+rVV10 single point of a slab in our DFT code, 3 runs (60 to 156 atoms): 65 to 1,470 s each on 16 vCPUs (AMD EPYC)."]}